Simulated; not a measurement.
{"formula": "LiAgV2O4F4", "space_group": "P2/c", "property": "relaxed structure and formation energy", "method": {"name": "r²SCAN", "program": "dft", "known_error": "On oxides and halides in our tests, it missed measured formation enthalpies by 0.07 eV per atom and volumes by 1% on average. Its competing phases and elements may have used any of our builds. Put on one zero, their energies agreed within 0.13 meV per atom in nine of ten, but about one magnetic run in fifty ended in another state."}, "notes": ["A learned potential took the relaxation's first steps, and DFT finished it. No distortion of lower symmetry was looked for, except any that an order of spins or orbitals brings, so the crystal may be unstable against one.", "The hull is built from a list of measured and predicted phases of these elements, in the same method. Most of those were relaxed by a learned potential and then loosely by DFT, which in a few left the potential's cell as it was.", "In our tests the cohesive energies of 22 transition metals missed by 0.4 eV per atom on average, and a compound carries its elements' errors in proportion.", "A label such as O1 counts that element's sites, in the structure's order.", "Our list of phases has no other structure of this formula, so none was compared.", "r²SCAN puts Cu's and Ag's filled d levels too high, so such a compound's gap is typically 0.8 to 1.5 eV too narrow, and can close."], "values": {"formation_energy_eV_per_atom": -2.563, "energy_above_hull_meV_per_atom": 0, "cohesive_energy_eV_per_atom": 4.95, "band_gap_eV": 1.99, "gap_is_direct": false, "least_direct_gap_eV": 2.0, "density_g_per_cm3": 4.33, "volume_Å3_per_atom": 11.41, "magnetic_order": "none", "dimensions_of_bonding": 3, "is_polar": false, "nearest_neighbours_Å": {"V–O": 1.61, "V–F": 1.84, "Li–F": 1.99, "Ag–O": 2.33}, "neighbours": {"Li": "6 F (2 at 1.99, 2 at 2.02 and 2 at 2.20 Å) [LiF₆ octahedron, uneven bonds, angles 76 to 104°]", "Ag": "6 O (4 at 2.33 and 2 at 2.46 Å) [AgO₆ octahedron, angles 75 to 115°]", "V": "3 O (1 at 1.61, 1 at 1.75 and 1 at 1.92 Å) and 3 F (1 at 1.84, 1 at 1.94 and 1 at 2.28 Å) [VO₃F₃ octahedron, uneven bonds, angles 72 to 102°]", "O1": "2 V at 1.75 and 1.92 Å (115° apart) and 1 Ag at 2.33 Å", "O2": "1 V at 1.61 Å and 2 Ag at 2.33 and 2.46 Å", "F1": "1 V at 1.84 Å and 2 Li at 2.02 and 2.20 Å", "F2": "2 V at 1.94 and 2.28 Å and 1 Li at 1.99 Å"}, "shortest_distances_of_other_pairs_Å": {"Li–Li": 3.05, "V–V": 3.1, "Ag–Ag": 3.23, "Li–V": 3.54, "Ag–V": 3.55}, "lowest_mixture_of_other_formulas": [{"formula": "LiVO2F2", "space_group": "Pc", "share_of_atoms": 0.5, "formation_energy_eV_per_atom": -2.85, "structure_is_from": "our own calculations"}, {"formula": "AgVOF4", "space_group": "P2_1/c", "share_of_atoms": 0.292, "formation_energy_eV_per_atom": -2.466, "structure_is_from": "the Materials Project"}, {"formula": "AgVO3", "space_group": "Cm", "share_of_atoms": 0.208, "formation_energy_eV_per_atom": -1.854, "structure_is_from": "the Materials Project"}], "energy_above_that_mixture_meV_per_atom": -32}, "measured": ["Measured at 100 K: a = 9.995 Å, b = 5.677 Å, c = 4.868 Å and β = 90.60° (Donakowski et al., Journal of the American Chemical Society, 2013; COD 4120041). The relaxed volume is 0.9% smaller. In the measured cell, the relaxed fractional coordinates put every atom within 0.08 Å of its measured place.", "Measured: volume 11.51 Å³/atom (100 K, diffraction)."], "structure": {"cell": {"a": 9.859, "b": 5.718, "c": 4.856, "beta": 91.04}, "sites": [["Li", "2e", 0, 0.162, 0.25], ["Ag", "2f", 0.5, 0.1863, 0.25], ["V", "4g", 0.2477, 0.3312, 0.7483], ["O", "4g", 0.3255, 0.4057, 0.4394], ["O", "4g", 0.3514, 0.1404, 0.8755], ["F", "4g", 0.1147, 0.1408, 0.5987], ["F", "4g", 0.1237, 0.3753, 0.0502]], "relaxed_in": "r²SCAN", "before_relaxation": {"source": "a measured one from the Crystallography Open Database", "space_group": "P2/c", "cell": {"a": 9.995, "b": 5.677, "c": 4.868, "beta": 90.6}, "sites": [["Li", "2e", 0, 0.1598, 0.25], ["Ag", "2f", 0.5, 0.1972, 0.25], ["V", "4g", 0.2425, 0.3299, 0.74], ["O", "4g", 0.3254, 0.4031, 0.4394], ["O", "4g", 0.345, 0.1387, 0.8668], ["F", "4g", 0.112, 0.1361, 0.5941], ["F", "4g", 0.1252, 0.3793, 0.0562]]}}, "notes_on_the_results": {"notes": ["Through its 6 F, Li shares edges with 2 Li, and corners with 8 V. Through its 6 O, Ag shares edges with 2 Ag, and corners with 8 V. Through its 3 O and 3 F, V shares edges with 2 V, and corners with 4 Li and 4 Ag.", "The formation energy is relative to bcc Li, fcc Ag, bcc V, O₂ molecules and F₂ molecules.", "The relaxed crystal is itself among the listed phases, and the Materials Project or the COD lists a sample in its space group.", "No moments survive from a start with parallel spins.", "The band gap is indirect, from a point near k = (0.06, 0.3, 0.08) to a point near k = (0.33, 0.5, −0.17). The least direct gap lies at a point near k = (0.39, 0.37, −0.14). Here k is in the reciprocal axes of the conventional cell."]}, "run_times": {"relaxation_and_ground_state": ["The learned potential PET-OMat, first guess at the structure, which DFT may not use (24 atoms): 8 s on 4 vCPUs (Intel Xeon).", "r²SCAN single point (24 atoms, 36 k-points, spin-polarised): 23 s on 4 vCPUs (AMD EPYC).", "r²SCAN single point (24 atoms, 144 k-points): 16 s on 16 vCPUs (AMD EPYC).", "r²SCAN relaxation (24 atoms, 36 k-points, 8 steps): 13 s on 16 vCPUs (AMD EPYC).", "r²SCAN single point with band energies, 2 runs (24 atoms, 36 k-points): 10 s (bands at 46 k-points) and 12 s (bands at 95 k-points) on 16 vCPUs (AMD EPYC).", "Together these used 16 vCPU-minutes."]}}